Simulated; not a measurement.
{"formula": "Ca2GaGeN", "space_group": "P2_1/m", "property": "band gap under pressure", "method": {"name": "r²SCAN, from cells of slightly less and more volume with the shape and atoms relaxed, at 0 K", "program": "dft", "known_error": "In our tests of r²SCAN on nine mostly stiff crystals without moments, the gap's dE/d ln V was on average 1.0 eV from the measured one and its dE/dP 7 meV per GPa, though a soft crystal's error per GPa can be many times that."}, "caution": "Some of these results are doubtful; see the notes after them.", "structure": {"cell": {"a": 6.644, "b": 3.91, "c": 8.175, "beta": 108.13}, "sites": [["Ca", "2e", 0.1799, 0.25, 0.3725], ["Ca", "2e", 0.1942, 0.25, 0.9673], ["Ga", "2e", 0.5327, 0.25, 0.7516], ["Ge", "2e", 0.6879, 0.25, 0.3017], ["N", "2e", 0.8307, 0.25, 0.8303]], "relaxed_in": "r²SCAN", "starting_structure": "a calculated one, made by putting other elements into a structure from the Materials Project or the Crystallography Open Database and relaxing it with the learned potential PET-OMat"}, "values": {"gap_slope_with_pressure_meV_per_GPa": -10.2, "gap_slope_with_log_volume_eV": 0.6, "least_direct_gap_slope_with_log_volume_eV": 0.87, "hydrostatic_bulk_modulus_GPa": 58.5}, "ground_state": {"method": "r²SCAN", "program": "dft", "energy_above_hull_meV_per_atom": 0, "band_gap_eV": 0.11, "magnetic_order": "none"}, "notes_on_the_results": {"notes": ["With 1% less and more volume (steps of 0.01 in ln V), and the shape and atoms relaxed, the pressure changes by +0.60 and −0.57 GPa, which is a bulk modulus of 58.5 GPa. Each 1% of volume changes a by 0.27%, b by 0.25% and c by 0.53%, and the angles too.", "The r²SCAN gap changes by −6 meV when squeezed and by +6 meV when stretched, so dE/d ln V is 0.60 eV and dE/dP is −10.2 meV per GPa.", "The least direct gap changes by −9 meV when squeezed and by +9 meV when stretched, so its dE/d ln V is 0.87 eV and its dE/dP is −14.9 meV per GPa.", "A slope of under 1 eV in the volume is within the method's error, so even its sign is unsure.", "The remaining notes are on the crystal's structure and ground state.", "In r²SCAN, a gap as narrow as this crystal's is often half the real one, or less."]}, "run_times": {"this_property": ["r²SCAN relaxation in a fixed cell, 7 runs (10 atoms, 192 k-points): from 8 s (1 step) to 21 s (5 steps) on 16 vCPUs (AMD EPYC), summing to 93 s.", "r²SCAN single point with band energies, 3 runs (10 atoms, 120 k-points): from 10 s to 12 s (both of those: bands at 193 k-points) on 16 vCPUs (AMD EPYC), summing to 32 s.", "Together these used 33 vCPU-minutes."]}}